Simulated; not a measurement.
{"formula": "Pt2GaSn", "space_group": "Pnma", "property": "Mössbauer parameters", "of": {"nucleus": "119Sn"}, "method": {"name": "r²SCAN", "program": "dft", "known_error": "In our tests its isomer shifts missed 27 measured ones by 0.12 mm/s on average, and its splittings were typically a quarter off, and too large for tin(II)."}, "notes": ["The parameters are for atoms at rest. Velocities are for the γ ray of 23.87 keV. The splitting has the sign of eQVzz, for the excited level's tabulated quadrupole moment Q of −132 mb (Stone, IAEA, INDC(NDS)-0833, 2021).", "The isomer shift is against CaSnO₃ or SnO₂, from the density at the nucleus by a straight line that is fitted to the measured shifts of 27 sites. How well it ranks similar crystals hasn't been tested.", "Spin–orbit coupling is left out, which can move the gradients at and beside Pt and Sn. In our tests it moved some heavy elements' by next to nothing, and Bi's in Bi₂Se₃ by over half."], "values": {"sites": {"Sn": {"isomer_shift_mm_per_s": 1.76, "quadrupole_splitting_mm_per_s": -0.59, "Vzz_1e21_V_per_m2": 7.12, "asymmetry": 0.19, "Vzz_axis": "along b"}}}, "structure": {"cell": {"a": 6.623, "b": 5.479, "c": 8.046}, "sites": [["Pt", "8d", 0.21, 0.0019, 0.1049], ["Ga", "4c", 0.3828, 0.25, 0.3418], ["Sn", "4c", 0.4327, 0.25, 0.8714]], "relaxed_in": "r²SCAN", "starting_structure": "a calculated one from the Alexandria database"}, "ground_state": {"method": "r²SCAN", "program": "dft", "energy_above_hull_meV_per_atom": 13, "magnetic_order": "none"}, "notes_on_the_results": {"notes": ["By Löwdin's projections, Sn's valence shell holds 1.44 s and 2.49 p electrons, of which the p orbital along the axis of Vzz holds 0.78 electrons, and the two across it 0.85 each on average. These counts move charge from anions to cations, so they compare only between sites with like neighbours, and to about 0.03 electron. In our tests an imbalance of under 0.2 electron followed the gradient poorly. In a few test crystals an s electron was worth about +3.6 mm/s of shift, and a p electron −0.4."]}, "run_times": {"this_property": ["r²SCAN single point with electric field gradients, 2 runs (16 atoms): 14 s (300 k-points) and 55 s (648 k-points) on 16 vCPUs (Intel Xeon).", "r²SCAN single point (16 atoms, 300 k-points): 22 s on 16 vCPUs (Intel Xeon).", "Together these used 24 vCPU-minutes."]}}